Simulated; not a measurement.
{"formula": "K2LiAlH6", "space_group": "R-3m", "property": "surface energy and band edges", "of": {"face": "(1 0 -1 1)", "terminations": ["K, with H at 0.10 Å, 2 H (out of 3 H) at 0.46 Å and K at 0.75 Å beneath it as cut", "H (out of 3 H), with LiH2 at 1.08 Å beneath it as cut"]}, "method": {"name": "r²SCAN on a slab", "program": "dft"}, "notes": ["The cut isn't flat, but goes round some atoms.", "The cut breaks 35.2 K–H (2.79 to 2.88 Å) and 5.9 Li–H (2.02 Å) bonds per nm², for the two new faces together.", "The slab's two sides differ, so its energy and stress are their means, and any pair of numbers is in the order of the terminations.", "The slab is bare and stoichiometric. A learned potential (PET-OMat) chose its cut.", "The remaining notes are on the crystal's structure and ground state.", "The gap in r²SCAN is typically 20 to 30% too narrow, by our tests."], "caution": "Some of these results are doubtful; see the notes after them.", "structure": {"cell": {"a": 5.564, "c": 27.142}, "sites": [["K", "6c", 0, 0, 0.127], ["K", "6c", 0, 0, 0.2863], ["Li", "6c", 0, 0, 0.4075], ["Al", "3a", 0, 0, 0], ["Al", "3b", 0, 0, 0.5], ["H", "18h", 0.1445, 0.8555, 0.4608], ["H", "18h", 0.1512, 0.8488, 0.0372]], "relaxed_in": "r²SCAN", "starting_structure": "a calculated one from the Materials Project", "slab": {"atoms": 100, "thickness_A": 23.7, "surface_cell": {"a": 5.56, "b": 9.6, "gamma": 106.8}}}, "values": {"mean_surface_energy_J_per_m2": null, "ionisation_energy_eV": null, "electron_affinity_eV": null}, "ground_state": {"method": "r²SCAN", "program": "dft", "energy_above_hull_meV_per_atom": 0, "magnetic_order": "none"}, "notes_on_the_results": {"notes": ["As cut, the slab has an electric field inside, from a polar cut or from charge that passes between its sides, and it wasn't relaxed. Another termination of this face needn't have one. Such a field tilts a slab's levels, and makes its energy depend on its thickness. So its figures are unreliable, and none is given as a value."], "on_the_method": {"known_error": "None applies, since it gives no value."}}, "run_times": {"this_property": ["The learned potential PET-OMat, first guess at the structure, which DFT may not use (20 atoms): 13 s on 4 vCPUs (AMD EPYC).", "The learned potential PET-OMat, screening and relaxations of candidate slabs, 5 runs: from 2.4 min (at most 200 atoms, 1 face) to 8.2 min (at most 128 atoms, 13 faces) on 16 vCPUs, summing to 21 min.", "r²SCAN relaxation in a fixed cell, 2 runs (6 k-points, cell with vacuum): 10 s (60 atoms, 4 steps) and 27 s (80 atoms, 5 steps) on 16 vCPUs (AMD EPYC).", "r²SCAN single point (60 atoms, 12 k-points, cell with vacuum): 16 s on 16 vCPUs (AMD EPYC).", "r²SCAN single point, 2 runs: 12 s (20 atoms, 72 k-points) and 25 s (40 atoms, 36 k-points) on 4 vCPUs (Intel Xeon 6975P-C).", "r²SCAN single point (80 atoms, 12 k-points, cell with vacuum): 4 s on one H100 GPU.", "r²SCAN relaxation in a fixed cell, 2 runs (6 k-points, cell with vacuum): 19 s (100 atoms, 3 steps) and 39 s (120 atoms, 4 steps) on 16 vCPUs (AMD EPYC).", "r²SCAN single point, 15 runs: from 8 s (60 atoms, 6 k-points, cell with vacuum) to 2.7 min (100 atoms, 60 k-points, cell with vacuum) on 16 vCPUs (AMD EPYC), summing to 15 min.", "r²SCAN single point, 2 runs (20 atoms): 8 s (56 k-points) and 15 s (96 k-points) on 4 vCPUs (AMD EPYC).", "r²SCAN single point with band energies, 2 runs (12 k-points, bands at 18 k-points, cell with vacuum): 48 s (100 atoms) and 54 s (120 atoms) on 16 vCPUs (AMD EPYC).", "r²SCAN single point with band energies, 2 runs (20 atoms, bands at 1 k-point): 5 s (25 k-points) and 5 s (32 k-points) on 4 vCPUs (AMD EPYC).", "HSE06 single point with band energies (20 atoms, 25 k-points, bands at 1 k-point): 10 s on 16 vCPUs (AMD EPYC).", "HSE06 single point, 2 runs (6 k-points, cell with vacuum): 41 s (60 atoms) and 85 s (80 atoms) on 16 vCPUs (AMD EPYC).", "Together these used 11 vCPU-hours and 4 s of an H100.", "These runs were for 6 cuts of its faces together."]}}